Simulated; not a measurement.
{"step": "CH2CHCO* → CHCHCO* + H*", "face": "Ni(111)", "about": "Part of a network of reactions for the thermal atomic layer deposition of Ni on itself. The slab was cut from the crystal at rev-vdW-DF2's lattice (a = 3.497 Å), and is 6.1 Å thick, with its lowest 50% of atoms held. It's a magnet in rev-vdW-DF2, with up to 0.7 μB on an atom, and the learned potentials that proposed its structures take no spin. In rev-vdW-DF2's tests of this slab with Cl, CO and an adatom, a finer k-mesh than the energies' moved an energy of adsorption by up to 0.01 eV (0.8%), a wider cell (where the site was the same) by 0.007 eV (0.4%), and more held layers by 0.01 eV (0.6%), where the percentages are of those energies' mean size. r²SCAN+rVV10 makes the clean slab a stronger magnet than rev-vdW-DF2 does (0.81 μB an atom against 0.65), and can stand apart on it: counted from CH₄ and H₂, it puts a C atom 0.48 eV higher, against at most 0.13 on the pure metals without spin.", "method": "Plane-wave PAW DFT in our DFT code. rev-vdW-DF2 made the structures and vibrations, from starts that learned potentials proposed, and r²SCAN+rVV10, optB88-vdW and RPBE are single points on those structures. optB88-vdW is close kin to rev-vdW-DF2, so their agreement shows little, and RPBE has no dispersion, so it binds large fragments too weakly. A star marks what is adsorbed. Each fragment is alone in its cell on a clean face, where a film that grows is crowded and rough. Energies are electronic, with no zero-point energy unless they say so. The slab is Ni64, with its lowest 32 atoms held, in a cell of 0.85 nm² by 22.5 Å, with a dipole correction. Its k-mesh is 2×2 shifted for structures and 3×3 shifted for energies, which are extrapolated from a Gaussian smearing of 0.2 eV. Each energy had a search for lower electronic states. rev-vdW-DF2's also tested for a magnet, and the other methods have spin only where it found one. Wavenumbers are with the slab held still, so by the reduced mass the stretch of a bond to one of its atoms is too low, by up to about half where that atom is much the lighter. Reactants and products are each at their lowest found, and apart, from runs that aren't among those timed here. Atoms count as bonded within 1.22 times the sum of their covalent radii plus 0.1 Å, and hollows of different stacking aren't told apart.", "search": "The learned potential PET-MAD began 18 scans and 40 guesses with the bonds half made, and refined the lowest, which it also tried at 24 other places. Another learned potential climbed from 32 copies of the lowest tops. DFT tried 2 of the lowest paths, and a lower one may exist. Moves between sites and conformers are taken to be faster than the step. One calculator jumped between all these structures, which is the likely cause of any warning on its trajectory's energy.", "known_errors": ["Against 15 barriers of small molecules on Ru, Rh, Ir and NiAl, derived from measurements (three are those of functionals that match molecular beams, one of them RPBE), the mean absolute error was 0.41 eV (46% of the mean size) in rev-vdW-DF2, 0.50 (55%) in r²SCAN+rVV10, 0.35 (39%) in optB88-vdW and 0.16 (18%) in RPBE. On average rev-vdW-DF2 put the 7 from the gas 0.56 eV (77%) too low, the 5 splittings on the surface 0.29 eV (31%) too low and the 3 recombinations 0.28 eV (22%) too high. In rev-vdW-DF2, 29 differences between them of over 0.2 eV (0.87 on average) were 58% off, and 86% had the right sign. So rev-vdW-DF2 missed our pass mark (0.2 eV and 25%, with differences under 50% off and 85% right in sign). RPBE met it. Trends between faces are barely tested. No measured case had a halogen, a precursor or a large ligand, or was on Mo or a silicide.", "A random 162 steps were searched again on PET-MAD alone, about three times as hard and from another seed. In rev-vdW-DF2 its top was over 0.1 eV lower (about 14% of a typical barrier) in 24, and that much higher in 11. Only 10 of the lower ones were converged saddles that lead to the products, and those were at most 0.5 eV lower.", "As a test of the program alone, VASP made r²SCAN+rVV10 single points on the same structures for 1099 steps of smaller fragments without spin. Its barriers differed from our DFT code's by a mean 0.004 eV (0.6% of their mean size), and by at most 0.03."], "outcome": "The top is a saddle that was converged on DFT's forces, with a negative curvature along its mode. DFT relaxations from its two sides gave the structures before and after it. Those could stop at 0.05 eV/Å, so either may be a shelf and no true minimum.", "top_above_the_reactants_eV": {"rev-vdW-DF2": 0.45, "r²SCAN+rVV10": 0.43, "optB88-vdW": 0.51, "RPBE": 0.52, "range": "0.09 eV, 19% of their mean size (0.08 eV without RPBE)"}, "reaction_energy_eV": {"rev-vdW-DF2": -0.17, "r²SCAN+rVV10": -0.2, "optB88-vdW": -0.13, "RPBE": -0.09, "range": "0.11 eV, 75% of their mean size (0.07 eV without RPBE)", "signs": "agree"}, "rates": {"about": "By transition-state theory, at kT/h over the highest in free energy of the top and the two sides, with no tunnelling, diffusion or count of equivalent paths. Where two fragments meet, a constant is per site, and is to be multiplied by both coverages. The adsorbate's atoms vibrate harmonically on a rigid slab, with imaginary modes and those under 50 cm⁻¹ raised to that, which understates the entropy of what is loosely bound.", "°C": [200, 300, 400], "forward": {"rev-vdW-DF2_zero_point_change_to_the_top_eV": -0.13, "rev-vdW-DF2_prefactor_over_the_top_at_300_°C_per_s": "1.1e+13", "log10_rate_constant_per_s": {"rev-vdW-DF2": [9.5, 10.2, 10.6], "r²SCAN+rVV10": [9.8, 10.4, 10.8], "optB88-vdW": [8.9, 9.7, 10.2], "RPBE": [8.8, 9.6, 10.2], "range": [1.0, 0.8, 0.6], "range_without_RPBE": [0.9, 0.7, 0.6]}}, "backward": {"rev-vdW-DF2_zero_point_change_to_the_top_eV": -0.02, "rev-vdW-DF2_prefactor_over_the_top_at_300_°C_per_s": "1.5e+13", "log10_rate_constant_per_s": {"rev-vdW-DF2": [6.7, 7.9, 8.7], "r²SCAN+rVV10": [6.6, 7.8, 8.7], "optB88-vdW": [6.5, 7.7, 8.6], "RPBE": [6.8, 8.0, 8.8], "range": [0.3, 0.3, 0.2], "range_without_RPBE": [0.2, 0.2, 0.1]}}}, "in_rev-vdW-DF2": {"apart": {"CH2CHCO*": "C to 2 Ni; C to 1 Ni; C to 3 Ni; O to 1 Ni", "CHCHCO*": "C to 3 Ni (×2); C to 1 Ni; O to 1 Ni", "H*": "H to 3 Ni"}, "along_the_path": {"before": {"eV_against_the_top_on_the_structures_mesh": -0.44, "parting_C1–H3_Å": 1.14, "bonded": "C to 2 Ni; C to 1 Ni; C to 3 Ni; O to 1 Ni"}, "top": {"eV_against_the_top_on_the_structures_mesh": 0.0, "parting_C1–H3_Å": 1.67, "bonded": "C to 3 Ni (×2); H to 1 Ni; C to 1 Ni; O to 1 Ni"}, "after": {"eV_against_the_top_on_the_structures_mesh": -0.58, "parting_C1–H3_Å": 2.81, "bonded": "C to 3 Ni (×2); H to 3 Ni; C to 1 Ni; O to 1 Ni"}}, "at_the_top": {"bonds_to_the_slab_Å": {"C1–Ni(s)": [1.89, 2.15, 2.21], "H3–Ni(s)": [1.5], "C4–Ni(s)": [2.08], "C6–Ni(s)": [1.91, 2.11, 2.2], "O7–Ni(s)": [1.99]}, "own_bonds_Å": {"C1–H2": 1.11, "C1–C4": 1.42, "C4–H5": 1.1, "C4–C6": 1.44, "C6–O7": 1.28}, "bader_charge_e": -0.78, "bader_charges_e": {"C1": -0.29, "H2": 0.06, "H3": -0.03, "C4": -0.08, "H5": 0.07, "C6": 0.5, "O7": -1.02}, "work_function_eV": {"clean": 5.33, "with_it": 4.95}, "d_band_centre_of_the_bonded_atoms_when_clean_eV": -1.46, "moment_of_the_cell_μB": {"clean": 41.45, "with_it": 39.62}, "largest_move_of_a_slab_atom_Å": 0.12, "wavenumbers_cm-1": "834i 110 168 205 270 303 387 393 470 530 576 763 862 982 1104 1204 1298 1361 1855 2914 3024", "structure_Å": "C1 0.00 0.00 1.54; H2 -0.63 0.66 2.16; H3 1.43 0.87 1.48; C4 0.21 -1.29 2.09; H5 -0.37 -1.64 2.96; C6 1.18 -2.20 1.52; O7 1.39 -3.38 1.97; Ni(s) -0.28 -1.65 0.10; Ni(s) -1.46 0.51 0.05; Ni(s) 1.03 0.58 0.06; Ni(s) 1.04 -3.85 0.08; Ni(s) 2.26 -1.64 0.05"}}, "run_times": ["a search for a fragment's poses with the learned potential PET-MAD (71 atoms): 452 s on 16 vCPUs (AMD EPYC).", "a search for a step's saddles with the learned potential PET-MAD (71 atoms): 779 s on 16 vCPUs (Intel Xeon).", "rev-vdW-DF2 search for a saddle and its ends in our DFT code, with the learned potential PET-MAD choosing the steps (71 atoms): 1,374 s on 16 vCPUs (Intel Xeon).", "rev-vdW-DF2 relaxation of a slab in our DFT code (64 atoms): 78 s on 16 vCPUs (AMD EPYC).", "rev-vdW-DF2 single point on a slab in our DFT code, with a search for lower electronic states, 3 runs (64 to 71 atoms): 145 to 182 s each on 16 vCPUs (AMD EPYC, Intel Xeon).", "r²SCAN+rVV10 single point on a slab in our DFT code, with a search for lower electronic states, 2 runs (64 to 71 atoms): 550 to 646 s each on 16 vCPUs (AMD EPYC, Intel Xeon).", "optB88-vdW single point on a slab in our DFT code, with a search for lower electronic states, 2 runs (64 to 71 atoms): 158 to 192 s each on 16 vCPUs (AMD EPYC, Intel Xeon).", "RPBE single point on a slab in our DFT code, with a search for lower electronic states, 2 runs (64 to 71 atoms): 125 to 316 s each on 16 vCPUs (AMD EPYC, Intel Xeon).", "searches for saddles and their ends with a learned potential, and not DFT (71 atoms): 21 s on one shared H100.", "rev-vdW-DF2 force constants of an adsorbate by finite differences in our DFT code, 2 runs (71 atoms): 513 to 675 s each on 16 vCPUs (Intel Xeon)."]}